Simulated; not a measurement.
{"formula": "SrZn2Bi2", "space_group": "I4/mmm", "property": "relaxed structure and formation energy", "method": {"name": "r²SCAN+rVV10", "program": "our DFT code"}, "notes": ["A learned potential took the relaxation's first steps, and DFT finished it. No distortion of lower symmetry was looked for, except any that an order of spins or orbitals brings, so the crystal may be unstable against one.", "The values with spin–orbit coupling rest on a further run, with no atom moved. All the others leave it out. In our tests on six compounds, our DFT code and VASP differed by 0.01 eV per atom on average in the coupling's effect on the formation energy.", "The hull is built from a list of measured and predicted phases of these elements, in the same method. Most of those were relaxed by a learned potential and then loosely by DFT, which in a few left the potential's cell as it was.", "Without spin–orbit coupling, which lowers free atoms of Tl, Pb, Bi and Po, the cohesive energy is too high.", "The states at the Fermi level are averaged over about 0.1 eV.", "The formation energy is relative to fcc Sr (ferromagnetic in r²SCAN+rVV10, unlike the real metal; the moments lower that metal by about 8 meV per Sr atom), hcp Zn and rhombohedral Bi."], "values": {"formation_energy_eV_per_atom": -0.345, "energy_above_hull_meV_per_atom": 117, "cohesive_energy_eV_per_atom": 2.43, "band_gap_eV": 0.0, "states_at_fermi_level_per_eV_per_atom": 0.24, "unenhanced_sommerfeld_coefficient_mJ_per_K2_per_mol_of_atoms": 0.56, "density_g_per_cm3": 7.87, "volume_Å3_per_atom": 26.86, "magnetic_order": "none", "formation_energy_with_spin_orbit_eV_per_atom": -0.33, "band_gap_with_spin_orbit_eV": 0.0, "states_at_fermi_level_with_spin_orbit_per_eV_per_atom": 0.21, "dimensions_of_bonding": 3, "is_polar": false, "nearest_neighbours_Å": {"Zn–Zn": 2.37, "Zn–Bi": 2.91, "Sr–Bi": 3.67}, "neighbours": {"Sr": "8 Bi at 3.67 Å and 8 Zn at 3.73 Å", "Zn": "1 Zn at 2.37 Å, 4 Bi at 2.91 Å and 4 Sr at 3.73 Å", "Bi": "4 Zn at 2.91 Å, 4 Bi at 3.54 Å and 4 Sr at 3.67 Å [distorted cuboctahedron]"}, "lowest_mixture_of_other_formulas": [{"formula": "SrBi2", "space_group": "P2_1/m", "share_of_atoms": 0.506, "formation_energy_eV_per_atom": -0.726, "structure_is_by_analogy": true}, {"formula": "Sr4Zn51", "space_group": "R-3", "share_of_atoms": 0.431, "formation_energy_eV_per_atom": -0.218, "structure_is_from": "the Materials Project"}, {"formula": "Bi", "share_of_atoms": 0.063}], "energy_above_that_mixture_meV_per_atom": 117}, "structure": {"cell": {"a": 5.006, "c": 10.718}, "sites": [["Sr", "2a", 0, 0, 0], ["Zn", "4e", 0, 0, 0.3892], ["Bi", "4d", 0, 0.5, 0.25]], "relaxed_in": "r²SCAN+rVV10", "before_relaxation": {"source": "a calculated one from the Alexandria database", "space_group": "I4/mmm", "cell": {"a": 5.074, "c": 10.975}, "sites": [["Sr", "2a", 0, 0, 0], ["Zn", "4e", 0, 0, 0.3898], ["Bi", "4d", 0, 0.5, 0.25]]}}, "notes_on_the_results": {"notes": ["Another structure of this formula, one built by analogy with a form of SrZn₂Sb₂, in space group P-3m1, lies 60 meV per atom below the crystal. That structure has a formation energy of −0.404 eV per atom and 28.7 Å³ per atom, and is listed with 5 atoms in its primitive cell. On its own mesh of k-points, that structure's gap is zero in r²SCAN+rVV10.", "No lower state came from starting with parallel spins."], "on_the_method": {"known_error": "On compounds with a large volume per atom in our tests, it missed measured formation enthalpies by 0.06 eV per atom and volumes by 1.7% on average. Its competing phases and elements may have used any of our builds. Put on one zero, their energies agreed within 0.13 meV per atom in nine of ten, but about one magnetic run in fifty ended in another state."}}, "run_times": {"relaxation_and_ground_state": ["The learned potential PET-MAD, first guess at the structure, which DFT may not use (5 atoms): 16 s on 4 vCPUs (AMD EPYC).", "Our DFT code, r²SCAN+rVV10 single point, 5 runs (5 atoms): from 7 s (245 k-points, light settings) to 15 s (245 k-points, spin-polarised, light settings) on 4 vCPUs (Intel Xeon), summing to 54 s.", "Our DFT code, r²SCAN+rVV10 relaxation (5 atoms, 288 k-points, 6 steps): 14 s on 4 vCPUs (Intel Xeon).", "Our DFT code, r²SCAN+rVV10 single point with band energies (5 atoms, 400 k-points, bands at 153 k-points): 16 s on 4 vCPUs (Intel Xeon).", "Our DFT code, r²SCAN+rVV10 single point with density of states (5 atoms, 147 k-points, 1,176-point k-mesh for the density of states): 16 s on 4 vCPUs (Intel Xeon).", "Our DFT code, r²SCAN+rVV10+SOC single point with density of states (5 atoms, 147 k-points, 1,176-point k-mesh for the density of states): 14 s on 16 vCPUs (Intel Xeon).", "Together these used 11 vCPU-minutes."]}}